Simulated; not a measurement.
{"formula": "AlTi2O5", "space_group": "Cmcm", "property": "lattice thermal conductivity", "of": {"temperature_K": 300}, "method": {"name": "harmonic phonons by finite displacements in r²SCAN+U", "program": "Our DFT code for the forces and phonopy 4.13 for the interpolation, with our own scripts for the force constants and sums", "known_error": "In our tests of r²SCAN, 11 of 136 crystals with a measured structure had an imaginary mode, and in 7 crystals whose lowest mode was at 20i to 73i cm⁻¹, VASP's lay within 9 cm⁻¹ of it."}, "notes": ["Wavevectors q are in the reciprocal axes of the conventional cell.", "The remaining notes are on the crystal's structure and ground state.", "r²SCAN+U can choose the wrong magnetic order, or give one to a crystal that really has none.", "A U can give moments to a compound with one d electron that really has none, as it does the metal SrVO₃, and VO₂, whose ions really pair."], "caution": "Some of these results are doubtful; see the notes after them.", "structure": {"cell": {"a": 3.713, "b": 9.852, "c": 9.542}, "sites": [["Al", "4c", 0, 0.1889, 0.25], ["Ti", "8f", 0, 0.1312, 0.5737], ["O", "4c", 0, 0.7397, 0.25], ["O", "8f", 0, 0.0558, 0.1165], ["O", "8f", 0, 0.3128, 0.085]], "relaxed_in": "r²SCAN+U (U = 1.4 eV on Ti)", "starting_structure": "a calculated one from the Alexandria database"}, "values": {"conductivity_W_per_m_K": null}, "ground_state": {"method": "r²SCAN+U", "program": "our DFT code", "energy_above_hull_meV_per_atom": 37, "magnetic_order": "ferromagnetic", "kind_of_order_is_decided_in_this_method": false}, "notes_on_the_results": {"notes": ["No conductivity was calculated, since the Boltzmann equation needs every phonon to be real.", "With so small a gap the electrons are smeared by 0.15 eV, as a metal's are, which can put some of them across it.", "There are imaginary modes at 4 of the 6 wavevectors that were calculated. The lowest calculated mode is 805i cm⁻¹ at q = (1/2, 1/2, 0). It has 92% of its kinetic energy on O. O moves furthest. So the crystal, as calculated, would distort at 0 K.", "With a Hubbard U, so large an imaginary mode probably means that the electrons' calculated state is itself unstable, or nearly so, to an order of charges or orbitals that its cell or symmetry leaves out. It then doesn't show that the real crystal distorts. So none of its frequencies counts as a value.", "The remaining notes are on the crystal's structure and ground state.", "The magnetic order is undecided, since the lowest states are too close to rank with confidence."]}, "run_times": {"this_property": ["Our DFT code, r²SCAN+U single point, 66 runs (spin-polarised): from 15 s (16 atoms, 240 k-points) to 2.7 min (32 atoms, 120 k-points) on 16 vCPUs (AMD EPYC), summing to 98 min.", "phonopy, phonon spectrum and thermal properties from given force constants (16 atoms): 2 s on 4 vCPUs (AMD EPYC).", "phonopy, phonon density of states from given force constants (16 atoms): 2 s on 4 vCPUs (AMD EPYC).", "Together these used 26 vCPU-hours."]}}